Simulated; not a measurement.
{"formula": "La2RuZn6", "space_group": "C2/m", "property": "optical response and colour of a metal", "method": {"name": "r²SCAN", "program": "dft", "known_error": "In our tests on 21 metals, its reflectance near 633 nm missed the measured one by 4 percentage points in the median, but by 19 to 28 in copper, TiN and AuAl₂, and in an earlier test by 38 in VN."}, "notes": ["The spectrum is that of independent particles, without local fields or spin–orbit coupling. The free electrons' damping isn't calculated, but taken as 0.1 eV. The transitions between bands are smeared by 0.1 eV, and their lifetimes, which would smooth peaks and dips, are left out.", "A reflectance is a flat surface's at normal incidence, and the colour is that of its mirror reflection in daylight. They and ε are means over polarisations. The film is free-standing and has that mean ε, and the sunlight is AM1.5G. The sphere is far smaller than the wavelength, and a value for a range is a mean over photon energy.", "r²SCAN misplaces the f levels of La, so the transitions from or to them are unreliable.", "The lowest plasmon is taken as the first energy at which ε₁ rises through zero with an ε₂ under 2, or under 5 if that zero is sharp. The strongest peak of energy loss can lie far higher. Over 8 eV ε₁ often grazes zero, so the plasmon can be many eV wide, and another zero could have counted. Its energy hasn't been tested against measurement."], "caution": "The crystal's structure or ground state is in some doubt; see the notes after the results.", "structure": {"cell": {"a": 10.308, "b": 6.394, "c": 5.361, "beta": 99.26}, "sites": [["La", "4i", 0.3017, 0, 0.17], ["Ru", "2a", 0, 0, 0], ["Zn", "4i", 0.1277, 0, 0.6247], ["Zn", "8j", 0.0758, 0.2995, 0.2984]], "relaxed_in": "r²SCAN", "starting_structure": "a calculated one from the Alexandria database"}, "values": {"unscreened_plasma_energy_of_free_electrons_eV": 2.98, "least_unscreened_plasma_energy_over_polarisations_eV": 2.78, "polarisation_of_plasmon_and_onset": "in the direction in which the crystal conducts best", "lowest_plasmon_eV": 12.72, "interband_onset_eV": null, "reflectance_percent": {"450 nm": 53, "550 nm": 57, "633 nm": 58, "650 nm": 58}, "permittivity_at_633_nm": {"ε1": -3.0, "ε2": 21}, "interband_ε2": {"0.5 eV": 56, "0.75 eV": 51, "1 eV": 40, "1.25 eV": 36, "1.5 eV": 32, "2 eV": 21, "3 eV": 13, "5 eV": 7.6}, "plasmonic_quality_−ε1/ε2_at_633_nm": 0.14, "colour_CIELAB": {"L*": 80, "a*": 0, "b*": 3, "C*": 3}, "sunlight_absorbed_by_an_opaque_piece_percent": 41, "daylight_through_a_10_nm_film_percent": 23, "width_of_hyperbolic_range_eV": 0.0, "absorption_of_a_small_sphere_in_water_um2_per_um3": {"400 to 700 nm": 16, "700 to 1350 nm": 4.4}, "mean_interband_ε2_from_800_to_2500_nm": 42}, "ground_state": {"method": "r²SCAN", "program": "dft", "energy_above_hull_meV_per_atom": 84, "magnetic_order": "none"}, "notes_on_the_results": {"notes": ["The free electrons' plasma energy is 2.98 eV (3.3 at 8° from a, 2.8 along b and 2.8 nearly perpendicular to the ab plane). The plasmon is given for light polarised in the direction in which the crystal conducts best. That polarisation's ε₁ first rises through zero at 0.58 eV, but with an ε₂ of 63 that is too damped to count as a plasmon. The lowest zero that is sharp, or has little loss, is the plasmon at 12.72 eV.", "For light polarised in the direction in which the crystal conducts best, the ε₂ of the transitions between bands is already over 1 at 0.3 eV, the lowest energy that is looked at, so no onset is given. A clear window, in which it stays under 1 just above the plasmon, is looked for only where the plasmon lies under 5 eV.", "At 633 nm, by axis, ε is −7.3 + 20i at 8° from a, −2.0 + 19i along b and 0.34 + 24i nearly perpendicular to the ab plane. Depending on the polarisation, the reflectance runs from 55 to 61%, a contrast of 6 points.", "The absorption of a small sphere of it in water has no strong, clear peak between 0.5 and 5 eV, but rises to 70 μm² per μm³ by 5 eV. The sphere's plasmon needs ε₁ near −3.5 and a small ε₂.", "From 0.37 eV to 1.51 eV, ε₁ is negative for one polarisation and positive for another, and that is the widest of several such stretches. But to count as hyperbolic it has to be larger in size than ε₂ in both, and no such range is 0.05 eV wide. Within that stretch it comes nearest at 0.47 eV, where ε is −17 + 80i at 29° from c and 13 + 60i along b.", "The remaining notes are on the crystal's structure and ground state.", "Started from a learned potential's guess instead, DFT relaxes the crystal into another form, with space group C2/m and 18.62 Å³ per atom, which is 8 meV per atom lower, and which the energy above the hull doesn't count."]}, "run_times": {"this_property": ["r²SCAN single point with independent-particle optics (9 atoms, 392 k-points, 136 bands, k·p interpolation between the k-points): 52 s on 16 vCPUs (AMD EPYC)."]}}